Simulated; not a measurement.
{"formula": "BaZnSnS4", "space_group": "Fdd2", "property": "point defect", "of": {"defect": "Zn on Sn's site", "site": ["Sn", "16b", 0.0701, 0.375, 0.2917]}, "method": {"name": "r²SCAN+rVV10 supercell at one k-point, searched from several starting structures in PBEsol, corrected for its size, and set against HSE06's band edges", "program": "VASP 6.6.1, with our DFT code for the band edges and the permittivity, and pydefect 0.10.1 for the correction", "known_error": "This sort of defect wasn't checked systematically, but donors' levels deeper than 0.1 eV were 0.4 eV from measured ones on average, and anion vacancies' 0.6 eV, and localised holes were up to 0.8 eV too deep; formation energies were 0.5 eV off for Schottky and Frenkel pairs, nearly all in halides, and a like calculation of neutral oxygen vacancies was 0.8 eV off."}, "notes": ["Charges from +4 to −2 were calculated, in a supercell of 56 atoms whose images lie 12.4 Å apart. There, at one mean-value k-point, away from Γ, VASP relaxed 22 defect structures with PBEsol, and then, with r²SCAN+rVV10, the best at each charge that the defect held. A relaxation stops, often at its first step in the second functional, once it is predicted to gain under 4 meV more in the first or 8 meV in the second, and that gain is counted. One that runs out of steps may have up to 50 meV left. The size correction (after Kumagai and Oba) uses a static permittivity of 7.5 to 9.1 by axis. Of two sites it is on the one that is lowest at a charge of −2, by 0.09 eV in PBEsol. Its other charges were started only there, and on another site its levels may differ.", "The remaining notes are on the crystal's structure and ground state.", "The gap in r²SCAN+rVV10 is typically 20 to 30% too narrow, by our tests."], "caution": "Some of these results are doubtful; see the notes after them.", "values": {"host_band_gap_eV": 3.42, "stable_charges": [2, 0, -1, -2], "further_charges_may_be_stable": true, "transition_levels": [{"charges": "+2/0", "above_valence_band_eV": 0.52, "below_conduction_band_eV": 2.89}, {"charges": "0/-1", "above_valence_band_eV": null, "below_conduction_band_eV": null}, {"charges": "-1/-2", "above_valence_band_eV": 1.86, "below_conduction_band_eV": 1.56, "kind": "hole localised at the defect"}], "formation_energy_with_fermi_level_at_valence_band_top_eV": {"+3": 1.11, "+2": 0.82, "+1": 1.38, "0": 1.86, "-1": 3.21, "-2": 5.07}, "formation_energy_with_fermi_level_in_mid_gap_eV": 1.5, "growth_for_these_energies": {"favours_the_defect": "most", "chemical_potentials_from_elements_at_0_K_eV": {"Zn": -1.66, "Sn": -1.31}, "in_equilibrium_with": ["the phases into which the crystal would decompose, in its place", "solid ZnS from the Materials Project", "solid BaSnS₃ from the Materials Project", "solid Ba₂SnS₅ (structure by analogy)"]}, "opposite_growth": {"chemical_potentials_from_elements_at_0_K_eV": {"Zn": -1.42, "Sn": -0.52}, "in_equilibrium_with": ["the phases into which the crystal would decompose, in its place", "solid ZnS from the Materials Project", "solid SnS from the Materials Project"], "adds_to_formation_energy_eV": 0.56}, "unpaired_electrons": {"+2": 0, "0": 0, "-1": 1, "-2": 0}, "capture_of_a_carrier": {"charge_before": -1, "captures": "electron", "zero_phonon_line_eV": 1.56, "relaxation_energy_eV": 0.72, "mean_phonon_energy_meV": 26, "huang_rhys_factor": 28.1, "classical_barrier_to_nonradiative_capture_eV": 0.24, "emission_peak_if_radiative_eV": 0.84, "emission_width_at_300_K_eV": 0.47}}, "structure": {"cell": {"a": 21.391, "b": 21.868, "c": 12.689}, "sites": [["Ba", "8a", 0, 0, 0.0034], ["Ba", "8a", 0, 0, 0.5], ["Ba", "16b", 0.001, 0.2482, 0.0019], ["Zn", "16b", 0.0723, 0.1253, 0.2143], ["Zn", "16b", 0.1115, 0.1246, 0.7501], ["Sn", "16b", 0.0701, 0.375, 0.2917], ["Sn", "16b", 0.1132, 0.3757, 0.752], ["S", "16b", 0.0277, 0.3759, 0.6327], ["S", "16b", 0.0327, 0.124, 0.8718], ["S", "16b", 0.0457, 0.1261, 0.3886], ["S", "16b", 0.0482, 0.3742, 0.1083], ["S", "16b", 0.1248, 0.4573, 0.3776], ["S", "16b", 0.1263, 0.4569, 0.8791], ["S", "16b", 0.125, 0.0431, 0.1294], ["S", "16b", 0.1245, 0.0432, 0.6266]], "relaxed_in": "r²SCAN+rVV10", "starting_structure": "a measured one from the Crystallography Open Database"}, "ground_state": {"method": "r²SCAN+rVV10", "program": "our DFT code", "energy_above_hull_meV_per_atom": 10, "magnetic_order": "none"}, "notes_on_the_results": {"notes": ["Aligned by the mean electrostatic potential, HSE06's valence-band top lies 0.41 eV below r²SCAN+rVV10's, and its conduction-band bottom 0.24 eV above r²SCAN+rVV10's, whose gap is 2.76 eV with the supercell's settings. These values leave out spin–orbit coupling, which narrows the ground state's gap by 0.02 eV. Unless it is said below, a deep level stays put while those edges move, so its depth changes by that edge's shift.", "The level (+2/0) takes more than one electron at once, but there the charge +1 lies 0.04 eV higher, so near that a negative U isn't shown. The level (0/−1) isn't settled, since if the localised hole comes out too deep, it comes out too near the valence band. The crossing (0/−2) doesn't depend on that, and lies 1.60 eV above the valence-band top. At the level (−1/−2) the hole is localised on a pair of S that were 3.59 Å apart. Its energy is taken from the orbital that it empties, in the distorted cell with that orbital filled, since r²SCAN would spread it out, and moves with the valence-band top from r²SCAN to HSE06.", "At a charge of −2, it has 4 S at 2.29 to 2.38 Å, where Sn had 4 S at 2.37 to 2.42 Å. At a charge of 0, it has 3 S at 2.26 Å, where Sn had 4 S at 2.37 to 2.42 Å (of which 1 S is now 2.84 Å away), and lies 0.7 Å off the site, and one S atom has moved 1.0 Å off its site, and two S have formed a bond of 2.11 Å. At a charge of +2, it has 4 S at 2.25 to 2.37 Å, where Sn had 4 S at 2.37 to 2.42 Å (of which 1 S is now 3.31 Å away), and lies 1.4 Å off the site, and 3 S atoms have moved 0.7 to 1.0 Å off their sites, and two S have formed a bond of 2.10 Å. At a charge of −1 the defect has the localised hole. It is shared by two S, which close from 3.59 to 3.18 Å and hold 40% and 37% of its orbital.", "These energies put the crystal 10 meV per atom above its competing phases of other formulas, which is within the functional's error, so it is taken as level with them, which narrows the chemical potentials' range or fixes them.", "At a charge of −1 the defect can capture an electron from the conduction-band bottom, which frees 1.56 eV. The atoms then move, by 3.9 amu^½ Å in mass-weighted distance, and give 0.72 eV to phonons, so the emission peaks at 0.84 eV. Of that relaxation, 0.18 eV is the correction for the cell's size, mostly for the ions' polarisation beyond it. The motion and its forces are only those within the cell. By the forces that set off that motion, the phonons' mean energy is 26 meV, and so the Huang–Rhys factor is 28. That makes the band 0.32 eV wide at half its height in the cold, and 0.47 eV at 300 K. The two states' parabolas cross 0.24 eV up, which is the classical barrier to capture without light. Any error in HSE06's gap passes into these energies. Stiff modes rule the phonons' mean energy, so the Huang–Rhys factor is a lower bound. The electron is taken from its band's edge, though by this method it first traps itself in this crystal, by 0.52 eV, which would lower the zero-phonon line by as much. In our tests in GaN, this method's emission peaks were 0.15 to 0.9 eV too low.", "By this method a hole also traps itself in the perfect crystal, by 0.15 eV, so no more than the rest of its depth binds it to the defect.", "These numbers aren't settled, and are only for information. Counted from the valence-band top, the runs put the level (0/−1) at 1.35 eV.", "With the Fermi level less than 0.88 eV below the conduction-band bottom its energy is below zero, so it would form until it had pushed the Fermi level back.", "The charge −1 is stable by only 0.25 eV, which is within this method's error, so it may not be stable at all. This Zn has no valence electron left to give once the defect's charge is −2, so at 0 and +2 the further holes are on the host's atoms. Only the nearest neighbours are listed, so longer bonds may be left out. HSE06 often makes so wide a gap too narrow, by a few tenths of an eV or, in the widest, by over 2 eV, so levels may lie further from one edge or both than is given, and one just inside the true gap may be missed. The edges' error also passes into the formation energies of charged states, and of those with a shallow or localised carrier."]}, "run_times": {"this_property": ["Our DFT code, r²SCAN single point, 2 runs (56 atoms): 15 s (2×2×2 k-mesh) and 43 s (3×3×3 k-mesh) on 16 vCPUs (AMD EPYC).", "Our DFT code, r²SCAN single point with band energies, 2 runs (56 atoms, 2×2×2 k-mesh): 27 s (bands at 4 k-points) and 60 s (bands at 35 k-points) on 16 vCPUs (AMD EPYC).", "Our DFT code, HSE06 single point with band energies (56 atoms, 4 k-points, bands at 1 k-point): 11 min on 32 vCPUs (Intel Xeon).", "Our DFT code, r²SCAN single point with band energies (56 atoms, 3×3×3 k-mesh, bands at 4 k-points): 83 s on 16 vCPUs (Intel Xeon).", "Our DFT code, r²SCAN DFPT Γ-point phonons, permittivity and Born charges with their ground state (56 atoms, 16 k-points, further k-points of its own for the field's response): 20 min on 16 vCPUs (Intel Xeon).", "pydefect, finite-size charge corrections, 31 runs: 2 to 3 s each on 4 vCPUs (AMD EPYC), summing to 65 s.", "Its runs, timed or not, include those on the perfect crystal, and any on an element, but not those behind its hull of competing phases."]}}